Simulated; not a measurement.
{"formula": "Sr2Mg3In4Al", "space_group": "P-4m2", "property": "electric field gradients and quadrupole couplings", "method": {"name": "r²SCAN", "program": "dft", "known_error": "In our tests on 74 crystals, 83 quadrupole couplings of various elements lay typically 10% from the measured ones, and within 25% four times in five, though small ones can be far off."}, "notes": ["The gradients are for atoms at rest. Vzz is the tensor's principal value of largest size. A coupling is the size of eQVzz/h, for the isotope's tabulated quadrupole moment Q (Stone, IAEA, INDC(NDS)-0833, 2021). A site's number counts its element's sites in the structure's order.", "Spin–orbit coupling is left out, which can move the gradients at and beside In. In our tests it moved some heavy elements' by next to nothing, and Bi's in Bi₂Se₃ by over half."], "values": {"sites": {"Sr": {"Vzz_1e21_V_per_m2": 2.25, "asymmetry": 0.76, "isotope": "87Sr", "quadrupole_coupling_size_MHz": 16.6, "highest_NQR_line_MHz": 2.63}, "Mg1": {"Vzz_1e21_V_per_m2": -0.78, "asymmetry": 0.0, "isotope": "25Mg", "quadrupole_coupling_size_MHz": 3.77, "highest_NQR_line_MHz": 1.13}, "Mg2": {"Vzz_1e21_V_per_m2": -0.95, "asymmetry": 0.06, "isotope": "25Mg", "quadrupole_coupling_size_MHz": 4.55, "highest_NQR_line_MHz": 1.37}, "In1": {"Vzz_1e21_V_per_m2": -9.75, "asymmetry": 0.0, "isotope": "115In", "quadrupole_coupling_size_MHz": 182, "highest_NQR_line_MHz": 30.3}, "In2": {"Vzz_1e21_V_per_m2": -10.6, "asymmetry": 0.0, "isotope": "115In", "quadrupole_coupling_size_MHz": 198, "highest_NQR_line_MHz": 33.0}, "In3": {"Vzz_1e21_V_per_m2": -5.88, "asymmetry": 0.32, "isotope": "115In", "quadrupole_coupling_size_MHz": 110, "highest_NQR_line_MHz": 18.1}, "Al": {"Vzz_1e21_V_per_m2": -0.31, "asymmetry": 0.0, "Vzz_axis": "along c", "isotope": "27Al", "quadrupole_coupling_size_MHz": 1.1, "highest_NQR_line_MHz": 0.329}}}, "structure": {"cell": {"a": 4.622, "c": 12.65}, "sites": [["Sr", "2g", 0, 0.5, 0.2432], ["Mg", "1a", 0, 0, 0], ["Mg", "2g", 0, 0.5, 0.6419], ["In", "1c", 0.5, 0.5, 0.5], ["In", "1d", 0, 0, 0.5], ["In", "2g", 0, 0.5, 0.8644], ["Al", "1b", 0.5, 0.5, 0]], "relaxed_in": "r²SCAN", "starting_structure": "a calculated one from the Alexandria database"}, "ground_state": {"method": "r²SCAN", "program": "dft", "energy_above_hull_meV_per_atom": 46, "magnetic_order": "none"}, "notes_on_the_results": {"notes": ["By Löwdin's projections, Al's p orbital along the axis of Vzz holds 0.75 electrons, and the two across it 0.78 each on average. These counts move charge from anions to cations, so they compare only between sites with like neighbours, and to about 0.03 electron. In our tests an imbalance of under 0.2 electron followed the gradient poorly.", "At Sr, Mg1, Mg2, In1, In2 and In3, a coarser mesh of k-points may change the gradient by up to a quarter, or by 0.04 × 10²¹ V/m² where it is small."]}, "run_times": {"this_property": ["r²SCAN single point with electric field gradients, 2 runs (10 atoms): 12 s (726 k-points) and 21 s (1,568 k-points) on 16 vCPUs (AMD EPYC).", "r²SCAN single point (10 atoms, 324 k-points): 29 s on 4 vCPUs (AMD EPYC).", "Together these used 11 vCPU-minutes."]}}